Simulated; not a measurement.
{"formula": "BaSeO4", "space_group": "I4_1/a", "property": "relaxed structure and formation energy", "method": {"name": "r²SCAN", "program": "dft", "known_error": "On oxides and halides in our tests, it missed measured formation enthalpies by 0.07 eV per atom and volumes by 1% on average. Its competing phases and elements may have used any of our builds. Put on one zero, their energies agreed within 0.13 meV per atom in nine of ten, but about one magnetic run in fifty ended in another state."}, "notes": ["A learned potential took the relaxation's first steps, and DFT finished it. No distortion of lower symmetry was looked for, except any that an order of spins or orbitals brings, so the crystal may be unstable against one.", "The hull is built from a list of measured and predicted phases of these elements, in the same method. Most of those were relaxed by a learned potential and then loosely by DFT, which in a few left the potential's cell as it was.", "The formation energy is relative to bcc Ba, trigonal Se and O₂ molecules.", "The gap in r²SCAN is typically 20 to 30% too narrow, by our tests."], "values": {"formation_energy_eV_per_atom": -1.852, "energy_above_hull_meV_per_atom": 23, "cohesive_energy_eV_per_atom": 4.51, "band_gap_eV": 4.71, "gap_is_direct": false, "least_direct_gap_eV": 4.85, "density_g_per_cm3": 4.88, "volume_Å3_per_atom": 15.89, "magnetic_order": "none", "dimensions_of_bonding": 3, "is_polar": false, "nearest_neighbours_Å": {"Se–O": 1.65, "Ba–O": 2.77}, "neighbours": {"Ba": "8 O (4 at 2.77 and 4 at 2.80 Å) [BaO₈ triangular dodecahedron; 4 more O at 3.61 Å]", "Se": "4 O at 1.65 Å [SeO₄ tetrahedron]", "O": "1 Se at 1.65 Å and 2 Ba at 2.77 and 2.80 Å"}, "lowest_mixture_of_other_formulas": [{"formula": "BaSeO3", "space_group": "P2_1/m", "share_of_atoms": 0.833, "formation_energy_eV_per_atom": -2.066, "structure_is_from": "the Materials Project"}, {"formula": "O2", "space_group": "C2/m", "share_of_atoms": 0.167, "formation_energy_eV_per_atom": -0.028, "structure_is_from": "the Materials Project"}], "energy_above_that_mixture_meV_per_atom": -126}, "measured": ["Measured on BaSeO4 (Pnma): formation enthalpy -280 kcal/mol (298 K).", "Measured on BaSeO4 (Pnma): formation enthalpy -280 kcal/mol, or -2.024 eV/atom (298 K).", "Measured on BaSeO4 (Pnma): volume 15.63 Å³/atom (293 K, diffraction).", "Measured on BaSeO4 (Pnma): volume 15.65 Å³/atom (diffraction)."], "structure": {"origin_choice": 2, "cell": {"a": 5.418, "c": 12.989}, "sites": [["Ba", "4a", 0, 0.25, 0.125], ["Se", "4b", 0, 0.25, 0.625], ["O", "16f", 0.0879, 0.0135, 0.6956]], "relaxed_in": "r²SCAN", "before_relaxation": {"source": "a calculated one from the Open Quantum Materials Database", "space_group": "I4_1/a", "origin_choice": 2, "cell": {"a": 5.462, "c": 12.747}, "sites": [["Ba", "4a", 0, 0.25, 0.125], ["Se", "4b", 0, 0.25, 0.625], ["O", "16f", 0.1, 0.0163, 0.6979]]}}, "notes_on_the_results": {"notes": ["Through its 8 O, Ba shares edges with 4 Ba, and corners with 8 Se. Through its 4 O, Se shares corners with 8 Ba.", "The crystal lies 23 meV per atom above another structure of this formula, a measured one (COD 8102886) in space group Pnma. That structure has a formation energy of −1.875 eV per atom and 15.8 Å³ per atom, and is listed with 24 atoms in its primitive cell. On its own mesh of k-points, that structure's gap is 4.9 eV in r²SCAN.", "The relaxed crystal is itself among the listed phases, one built by analogy with a form of CaSeO₄.", "No moments survive from a start with parallel spins.", "The band gap is indirect, from a point near k = (0.29, 0.11, 0.02) to Γ. The least direct gap lies at Γ. Here k is in the reciprocal axes of the conventional cell."]}, "run_times": {"relaxation_and_ground_state": ["The learned potential PET-MAD, first guess at the structure, which DFT may not use (12 atoms): 13 s on 4 vCPUs (AMD EPYC).", "r²SCAN single point, 2 runs (12 atoms): 12 s (75 k-points, spin-polarised) and 12 s (200 k-points) on 4 vCPUs (AMD EPYC).", "r²SCAN relaxation (12 atoms, 75 k-points, 5 steps): 12 s on 4 vCPUs (AMD EPYC).", "r²SCAN single point with band energies, 3 runs (12 atoms, 75 k-points): from 9 s (bands at 18 k-points) to 13 s (bands at 45 k-points) on 4 vCPUs (AMD EPYC), summing to 31 s.", "Together these used 5.3 vCPU-minutes."]}}